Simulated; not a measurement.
{"formula": "Ba2AuGeSi2", "space_group": "Fmmm", "property": "Bader charges", "method": {"name": "r²SCAN, with Bader's analysis of the density", "program": "our DFT code", "known_error": "In our tests on over 100 crystals, our DFT code's and VASP's mean charges of an element differed by 0.01 e in the median, and by about 0.3 e at most, in perchlorates, where our DFT code's match a calculation with all the electrons."}, "notes": ["Sites are numbered by element in the order of the structure's list, and are given only where an element's atoms differ by 0.05 e or more.", "A Bader charge is not an oxidation state: in a salt it's usually smaller, and in an alloy it also counts how the atoms share the space.", "Our own script averages the atoms' charges, and gives any maximum of the density on a bond between two like atoms of a non-metal or metalloid to those atoms.", "Electrons between the atoms, as in an electride, count as an atom's unless the density has a maximum there.", "The values leave out spin–orbit coupling."], "values": {"mean_charges_e": {"Ba": 1.27, "Au": -1.07, "Ge": -0.73, "Si": -0.37}, "charges_of_unlike_sites_e": {"Ba1": 1.3, "Ba2": 1.24}, "mean_basin_volumes_Å3": {"Ba": 27.6, "Au": 30.1, "Ge": 27.1, "Si": 24.1}}, "structure": {"cell": {"a": 8.598, "b": 10.033, "c": 14.893}, "sites": [["Ba", "8f", 0.25, 0.25, 0.25], ["Ba", "8h", 0, 0.2451, 0], ["Au", "8i", 0, 0, 0.3399], ["Ge", "8i", 0, 0, 0.1626], ["Si", "16n", 0.2478, 0, 0.08]], "relaxed_in": "r²SCAN", "starting_structure": "a calculated one from the Open Quantum Materials Database"}, "ground_state": {"method": "r²SCAN", "program": "our DFT code", "energy_above_hull_meV_per_atom": 0, "magnetic_order": "none"}, "run_times": {"this_property": ["Our DFT code, r²SCAN single point with Bader charges (12 atoms, 288 k-points): 9 s on 16 vCPUs (AMD EPYC)."]}}